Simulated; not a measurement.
{"formula": "CaLa2Pt9", "space_group": "R-3m", "property": "plasma frequency and Fermi velocity", "method": {"name": "r²SCAN", "program": "The DFT code and BoltzTraP2 26.3.1", "known_error": "In our tests on 28 metals, its plasma frequencies missed the measured ones by 13% in the median and were mostly too high, most of all in the magnets Fe and FeSn, at 1.7 and 2.6 times the measured."}, "notes": ["BoltzTraP2 interpolated the bands from 1794 irreducible k-points. The sums over the Fermi surface are at 300 K, without spin–orbit coupling. The plasma frequency is Drude's, unscreened. All electrons are taken to have one mean free path λ, which isn't calculated. Correlations that make electrons heavier are left out."], "structure": {"cell": {"a": 5.444, "c": 26.817}, "sites": [["Ca", "3a", 0, 0, 0], ["La", "6c", 0, 0, 0.1379], ["Pt", "3b", 0, 0, 0.5], ["Pt", "6c", 0, 0, 0.3324], ["Pt", "18h", 0.1651, 0.8349, 0.25]], "relaxed_in": "r²SCAN", "starting_structure": "a calculated one from the Alexandria database"}, "values": {"plasma_frequency_eV": 3.18, "rms_fermi_velocity_1e5_m_per_s": 3.31, "resistivity_times_mean_free_path_1e-16_ohm_m2": 18.2, "lowest_plasma_frequency_eV": 2.26, "highest_plasma_frequency_eV": 3.55, "resistivity_times_mean_free_path_along_best_axis_1e-16_ohm_m2": 14.9, "resistivity_times_mean_free_path_along_worst_axis_1e-16_ohm_m2": 32.9}, "ground_state": {"method": "r²SCAN", "program": "dft", "energy_above_hull_meV_per_atom": 55, "magnetic_order": "none"}, "notes_on_the_results": {"notes": ["The plasma frequency is 3.55 eV in the ab plane and 2.26 along c, with a root mean square of 3.18. On their own k-mesh, these sums have 0.67 states per eV and atom at the Fermi level.", "The resistivity times λ is 14.9 × 10⁻¹⁶ Ω m² in the ab plane and 32.9 along c, with a harmonic mean of 18.2."]}, "run_times": {"this_property": ["r²SCAN single point with band energies (12 atoms, 196 k-points, bands at 48 k-points): 46 s on 4 vCPUs (Intel Xeon).", "r²SCAN single point with band energies, 9 runs (12 atoms, 196 k-points): from 15 s (bands at 98 k-points) to 39 s (bands at 663 k-points) on 16 vCPUs, summing to 3.5 min.", "BoltzTraP2, band interpolation and Boltzmann transport, 5 runs (12 atoms, 9 bands): from 3 s (48 irreducible k-points) to 25 s (1,794 irreducible k-points) on 4 vCPUs (AMD EPYC), summing to 43 s.", "Together these used 62 vCPU-minutes."]}}